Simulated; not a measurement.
{"formula": "Li3Ir2Ga3", "space_group": "R3m", "property": "electric field gradients and quadrupole couplings", "method": {"name": "r²SCAN", "program": "dft", "known_error": "These runs use's own PAW data, which differ from the ground state's."}, "notes": ["The gradients are for atoms at rest. Vzz is the tensor's principal value of largest size. A coupling is the size of eQVzz/h, for the isotope's tabulated quadrupole moment Q (Stone, IAEA, INDC(NDS)-0833, 2021). A site's number counts its element's sites in the structure's order.", "Spin–orbit coupling is left out, which can move the gradients at and beside Ir. In our tests it moved some heavy elements' by next to nothing, and Bi's in Bi₂Se₃ by over half."], "caution": "Some of these results are doubtful; see the notes after them.", "structure": {"cell": {"a": 4.236, "c": 20.843}, "sites": [["Li", "3a", 0, 0, 0], ["Li", "3a", 0, 0, 0.128], ["Li", "3a", 0, 0, 0.4993], ["Ir", "3a", 0, 0, 0.2544], ["Ir", "3a", 0, 0, 0.7455], ["Ga", "3a", 0, 0, 0.3795], ["Ga", "3a", 0, 0, 0.6224], ["Ga", "3a", 0, 0, 0.8697]], "relaxed_in": "r²SCAN", "starting_structure": "a guess, made by putting other elements into another crystal's structure, and relaxing or resizing it with learned potentials"}, "values": {"sites": {"Li1": {"Vzz_1e21_V_per_m2": -0.01}, "Li2": {"Vzz_1e21_V_per_m2": -0.03}, "Li3": {"Vzz_1e21_V_per_m2": 0.01}, "Ir1": {"Vzz_1e21_V_per_m2": 6.59, "asymmetry": 0.0, "Vzz_axis": "along c (along its bonds to Ga and Li)", "isotope": "191Ir", "quadrupole_coupling_size_MHz": 130, "highest_NQR_line_MHz": 65.0}, "Ir2": {"Vzz_1e21_V_per_m2": -6.75, "asymmetry": 0.0, "Vzz_axis": "along c (towards a neighbouring Ga)", "isotope": "191Ir", "quadrupole_coupling_size_MHz": 133, "highest_NQR_line_MHz": 66.6}, "Ga1": {"Vzz_1e21_V_per_m2": 2.81, "asymmetry": 0.0, "isotope": "69Ga", "quadrupole_coupling_size_MHz": 11.6, "highest_NQR_line_MHz": 5.81}, "Ga2": {"Vzz_1e21_V_per_m2": 1.79, "asymmetry": 0.0, "isotope": "69Ga", "quadrupole_coupling_size_MHz": 7.38, "highest_NQR_line_MHz": 3.69}, "Ga3": {"Vzz_1e21_V_per_m2": -1.78, "asymmetry": 0.0, "isotope": "69Ga", "quadrupole_coupling_size_MHz": 7.36, "highest_NQR_line_MHz": 3.68}}}, "ground_state": {"method": "r²SCAN", "program": "dft", "energy_above_hull_meV_per_atom": 0, "magnetic_order": "none"}, "notes_on_the_results": {"notes": ["At Ir2, a coarser mesh of k-points changes the gradient by 8%.", "By Löwdin's projections in the DFT code, Ir1's d orbitals hold 8.26 electrons, and dxy + dx²−y² − (dxz + dyz)/2 − dz² is −0.10, with z along the axis of Vzz; Ir2's d orbitals hold 8.33 electrons, and dxy + dx²−y² − (dxz + dyz)/2 − dz² is +0.09, with z along the axis of Vzz. These counts move charge from anions to cations, so they compare only between sites with like neighbours, and to about 0.03 electron. A positive imbalance makes Vzz more positive, but uneven p orbitals, which aren't counted, often outweigh it.", "The gradient at Ir1 and Ir2 is less sure than the known error says.", "At Li1, Li2, Li3, Ga1, Ga2 and Ga3, a coarser mesh of k-points may change the gradient by up to a quarter, or by 0.04 × 10²¹ V/m² where it is small.", "At Li1 the asymmetry comes out as 0.00, and 7Li's coupling and highest NQR line as 0.012 and 0.006 MHz. Only Vzz is given as a value, and it shows only that the gradient is near zero, since in a metal so small a one may be mostly the k-mesh's noise.", "At Li2 the asymmetry comes out as 0.00, and 7Li's coupling and highest NQR line as 0.034 and 0.017 MHz. Only Vzz is given as a value, and it shows only that the gradient is near zero, since in a metal so small a one may be mostly the k-mesh's noise.", "At Li3 the asymmetry comes out as 0.00, and 7Li's coupling and highest NQR line as 0.0061 and 0.003 MHz. Only Vzz is given as a value, and it shows only that the gradient is near zero, since in a metal so small a one may be mostly the k-mesh's noise."]}, "run_times": {"this_property": ["r²SCAN single point with electric field gradients (8 atoms, 4,000 k-points): 1.8 min on 4 vCPUs (Intel Xeon).", "r²SCAN single point with electric field gradients on a coarser k-mesh as a check (8 atoms, 1,728 k-points): 47 s on 4 vCPUs (Intel Xeon).", "r²SCAN single point (8 atoms, 864 k-points): 47 s on 4 vCPUs (Intel Xeon).", "Together these used 13 vCPU-minutes."]}}